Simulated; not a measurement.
{"formula": "KTl3Br4", "space_group": "Cmmm", "property": "Bader charges", "method": {"name": "r²SCAN+rVV10, with Bader's analysis of the density", "program": "our DFT code", "known_error": "In our tests on over 100 crystals, our DFT code's and VASP's mean charges of an element differed by 0.01 e in the median, and by about 0.3 e at most, in perchlorates, where our DFT code's match a calculation with all the electrons."}, "notes": ["A Bader charge is not an oxidation state: in a salt it's usually smaller, and in an alloy it also counts how the atoms share the space.", "Our own script averages the atoms' charges, and gives any maximum of the density on a bond between two like atoms of a non-metal or metalloid to those atoms.", "The values leave out spin–orbit coupling.", "The remaining notes are on the crystal's structure and ground state.", "Without spin–orbit coupling, the gap in r²SCAN+rVV10 of a halide of Tl or Pb is typically about 10% too narrow.", "With spin–orbit coupling a gap in r²SCAN+rVV10 is usually too narrow, so it needn't be nearer the real one than the gap without."], "structure": {"cell": {"a": 9.35, "b": 13.176, "c": 4.644}, "sites": [["K", "2a", 0, 0, 0], ["Tl", "2b", 0.5, 0, 0], ["Tl", "4f", 0.25, 0.25, 0.5], ["Br", "4h", 0.2451, 0, 0.5], ["Br", "4i", 0, 0.2473, 0]], "relaxed_in": "r²SCAN+rVV10", "starting_structure": "a calculated one from the Alexandria database"}, "values": {"mean_charges_e": {"K": 0.84, "Tl": 0.67, "Br": -0.71}, "mean_basin_volumes_Å3": {"K": 21.9, "Tl": 33.1, "Br": 41.3}}, "ground_state": {"method": "r²SCAN+rVV10", "program": "our DFT code", "energy_above_hull_meV_per_atom": 26, "magnetic_order": "none"}, "run_times": {"this_property": ["Our DFT code, r²SCAN+rVV10 single point with Bader charges (8 atoms, 128 k-points): 24 s on 4 vCPUs (Intel Xeon)."]}}